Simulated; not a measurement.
{"formula": "La3ScMg2", "space_group": "P4/mmm", "property": "magnetic moments under pressure", "method": {"name": "r²SCAN, from cells of slightly less and more volume with the shape and atoms relaxed, at 0 K", "program": "dft", "known_error": "In our tests of r²SCAN on three strongly magnetic metals, the net moment's fall with pressure was within 12% of the measured one in two of them, but three times too small in YFe₂, and in 29 crystals whose d ln m/d ln V was 1 or more, another meta-GGA found no magnetic order in half, and typically differed by a factor of two in the rest."}, "caution": "The crystal's structure or ground state is in some doubt; see the notes after the results.", "structure": {"cell": {"a": 3.951, "c": 12.124}, "sites": [["La", "1a", 0, 0, 0], ["La", "2g", 0, 0, 0.3313], ["Sc", "1d", 0.5, 0.5, 0.5], ["Mg", "2h", 0.5, 0.5, 0.1685]], "relaxed_in": "r²SCAN", "starting_structure": "a calculated one from the Alexandria database"}, "values": {"log_moment_slope_with_log_volume": 6.18, "hydrostatic_bulk_modulus_GPa": 34.2}, "ground_state": {"method": "r²SCAN", "program": "dft", "energy_above_hull_meV_per_atom": 46, "magnetic_order": "ferrimagnetic", "kind_of_order_is_decided_in_this_method": false}, "notes_on_the_results": {"notes": ["With 2% less and more volume (steps of 0.02 in ln V), and the shape and atoms relaxed, in the same magnetic order, the pressure changes by +0.70 and −0.67 GPa, which is a bulk modulus of 34.2 GPa. Each 1% of volume changes a by 0.29% and c by 0.42%.", "The integral of the spin density's size, which is 0.12 μB per atom, changes by −13.91% when squeezed and by +10.82% when stretched, so d ln m/d ln V is 6.18. The net moment changes by −0.023 and +0.024 μB per formula unit.", "The remaining notes are on the crystal's structure and ground state.", "The magnetic order is undecided, since the lowest states are too close to rank with confidence. DFT often gives a metal weak moments that the real one lacks, so this one's may not be real."]}, "run_times": {"this_property": ["r²SCAN relaxation in a fixed cell, 5 runs (6 atoms, 486 k-points, spin-polarised): from 12 s (1 step) to 48 s (3 steps) on 16 vCPUs, summing to 2.7 min."]}}